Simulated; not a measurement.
{"formula": "Bi3InTe6", "space_group": "Cmc2_1", "property": "effective masses", "method": {"name": "r²SCAN+rVV10 without spin–orbit coupling or phonons, as the bare bands' conductivity masses, averaged over each edge's carriers at 300 K", "program": "The DFT code and BoltzTraP2 26.3.1", "known_error": "In our tests on two lead chalcogenides, of whose gaps spin–orbit coupling takes much, masses without it were about four times the measured ones or more."}, "notes": ["A carrier's mass is the harmonic mean over directions.", "The distance to the next band is the least at one k-point, among the states within 0.1 eV of the edge.", "Coordinates of k are in the reciprocal axes of the conventional cell.", "The remaining notes are on the crystal's structure and ground state.", "The ground state's band edges weren't searched for again with spin–orbit coupling, so its gap with that may be too wide. The ground state's two gaps alone don't show whether spin–orbit coupling has inverted the bands.", "Without spin–orbit coupling, the gap in r²SCAN+rVV10 of a compound of Pb, Bi or Po can be far wider than the real one, as it is in PbTe and Bi₂Te₃.", "With spin–orbit coupling a gap in r²SCAN+rVV10 is usually too narrow, unless the bands are inverted, so it needn't be nearer the real one than the gap without."], "caution": "Some of these results are doubtful; see the notes after them.", "values": {"electron_mass_mₑ": 0.19, "electron_masses_by_direction_mₑ": {"along a": 0.089, "along b": 0.27, "along c": 1.3}, "electron_density_of_states_mass_mₑ": 0.47, "effective_density_of_conduction_states_at_300_K_per_cm3": 8e+18, "conduction_bottom_at": "near k = (0, 0, 0.2)", "distance_to_the_next_conduction_band_eV": 0.08, "hole_mass_mₑ": 0.53, "hole_masses_by_direction_mₑ": {"along a": 0.23, "along c": 1.3, "along b": 1.8}, "hole_density_of_states_mass_mₑ": 1.4, "effective_density_of_valence_states_at_300_K_per_cm3": 4.2e+19, "valence_top_at": "near k = (0, 0.68, 0)", "distance_to_the_next_valence_band_eV": 0.01}, "structure": {"cell": {"a": 12.346, "b": 15.426, "c": 7.385}, "sites": [["Bi", "4a", 0, 0.0856, 0], ["Bi", "8b", 0.1822, 0.392, 0.1138], ["In", "4a", 0, 0.3046, 0.665], ["Te", "4a", 0, 0.2741, 0.2973], ["Te", "4a", 0, 0.4648, 0.8462], ["Te", "8b", 0.168, 0.0369, 0.3038], ["Te", "8b", 0.1715, 0.2255, 0.8574]], "relaxed_in": "r²SCAN+rVV10", "starting_structure": "a calculated one from the Alexandria database"}, "ground_state": {"method": "r²SCAN+rVV10", "program": "dft", "energy_above_hull_meV_per_atom": 111, "magnetic_order": "none"}, "notes_on_the_results": {"notes": ["Spin–orbit coupling, which is left out, takes much of HSE06's gap, so the real masses may be far from these, and even several times lighter.", "Spin–orbit coupling may invert these bands, which would make these masses false."]}, "run_times": {"this_property": ["r²SCAN+rVV10 single point with band energies, 7 runs (20 atoms, 48 k-points): from 13 s (bands at 1 k-point) to 2.3 min (bands at 320 k-points) on 16 vCPUs (AMD EPYC), summing to 9.9 min.", "BoltzTraP2, band interpolation and Boltzmann transport (20 atoms, 12 bands, 638 irreducible k-points): 15 s on 4 vCPUs (AMD EPYC).", "Together these used 2.7 vCPU-hours."]}}